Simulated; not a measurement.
{"formula": "CaSc2HfS6", "space_group": "R3", "property": "electronic permittivity and Born charges", "method": {"name": "HSE06 perturbation theory, with the ions held, on the structure from r²SCAN", "program": "dft", "known_error": "In our tests of HSE06 on 19 crystals without moments, the electronic permittivity was typically 2% from the measured one, and at worst 35% too low."}, "notes": ["The indices and the reflectance, at normal incidence, hold well below the gap and above the vibrations, and the polarisability is by Clausius and Mossotti's relation. A single permittivity is a mean over directions, and the single index and the reflectance follow from the mean electronic permittivity. The principal indices are listed lowest first, and the birefringence is their spread.", "Tensors have x along a and y in the plane of a and b, and a Born tensor is that of the atom at its site's listed position, with a row for each direction of the field. An element's sites are numbered in the structure's order.", "The structure's stability wasn't tested in HSE06.", "The values leave out spin–orbit coupling.", "The remaining notes are on the crystal's structure and ground state.", "The gap in r²SCAN is typically 20 to 30% too narrow, by our tests."], "values": {"electronic_permittivity": 6.22, "refractive_index": 2.49, "principal_refractive_indices": [2.488, 2.488, 2.504], "birefringence": 0.016, "reflectance_below_the_gap": 0.183, "electronic_polarisability_Å3_per_formula_unit": 33.7, "electronic_permittivity_tensor": [[6.19, 0, 0], [0, 6.19, 0], [0, 0, 6.27]], "born_charges_e": [{"site": "Ca", "mean": 2.59, "tensor": [[2.6, 0.24, 0], [-0.24, 2.6, 0], [0, 0, 2.55]]}, {"site": "Sc1", "mean": 3.97, "tensor": [[4.4, -0.47, 0], [0.47, 4.4, 0], [0, 0, 3.11]]}, {"site": "Sc2", "mean": 4.28, "tensor": [[3.84, 0.05, 0], [-0.05, 3.84, 0], [0, 0, 5.17]]}, {"site": "Hf", "mean": 5.1, "tensor": [[5.26, 0.22, 0], [-0.22, 5.26, 0], [0, 0, 4.78]]}, {"site": "S1", "mean": -2.72, "tensor": [[-2.63, -0.22, -1.11], [-0.2, -3.01, -0.43], [-1.36, -0.59, -2.51]]}, {"site": "S2", "mean": -2.59, "tensor": [[-3.06, 0.52, -0.16], [0.53, -2.04, 0.58], [-0.2, 0.71, -2.69]]}]}, "structure": {"cell": {"a": 6.575, "c": 17.836}, "sites": [["Ca", "3a", 0, 0, 0], ["Sc", "3a", 0, 0, 0.1994], ["Sc", "3a", 0, 0, 0.7048], ["Hf", "3a", 0, 0, 0.5121], ["S", "9b", 0.0023, 0.3217, 0.1106], ["S", "9b", 0.0606, 0.7066, 0.2738]], "relaxed_in": "r²SCAN", "starting_structure": "a calculated one from the Alexandria database"}, "ground_state": {"method": "r²SCAN", "program": "dft", "energy_above_hull_meV_per_atom": 53, "magnetic_order": "none"}, "run_times": {"this_property": ["HSE06 single point (10 atoms, 25 k-points): 11 s on 16 vCPUs (Intel Xeon).", "HSE06 DFPT permittivity and Born charges with their ground state (10 atoms, 25 k-points, further k-points of its own for the field's response): 73 s on 16 vCPUs (Intel Xeon).", "Together these used 22 vCPU-minutes."]}}